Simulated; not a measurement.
{"formula": "YCoNiGa2", "space_group": "I-4m2", "property": "Bader charges", "method": {"name": "r²SCAN, with Bader's analysis of the density", "program": "our DFT code", "known_error": "In our tests on over 100 crystals, our DFT code's and VASP's mean charges of an element differed by 0.01 e in the median, and by about 0.3 e at most, in perchlorates, where our DFT code's match a calculation with all the electrons."}, "notes": ["A Bader charge is not an oxidation state: in a salt it's usually smaller, and in an alloy it also counts how the atoms share the space.", "Our own script averages the atoms' charges, and gives any maximum of the density on a bond between two like atoms of a non-metal or metalloid to those atoms.", "Electrons between the atoms, as in an electride, count as an atom's unless the density has a maximum there.", "The remaining notes are on the crystal's structure and ground state.", "r²SCAN puts the magnetic metals Cr, Fe and Co too low in energy beside many of their compounds, so one that has been made can seem unstable, most of all where that element is among its competing phases.", "r²SCAN can give a metal moments that are too large, or that the real one lacks, and can choose the wrong order."], "values": {"mean_charges_e": {"Y": 1.75, "Co": -0.42, "Ni": -0.59, "Ga": -0.37}, "mean_basin_volumes_Å3": {"Y": 15.5, "Co": 15.3, "Ni": 15.5, "Ga": 17.4}}, "structure": {"cell": {"a": 4.081, "c": 9.736}, "sites": [["Y", "2a", 0, 0, 0], ["Co", "2c", 0, 0.5, 0.25], ["Ni", "2d", 0, 0.5, 0.75], ["Ga", "4e", 0, 0, 0.3689]], "relaxed_in": "r²SCAN", "starting_structure": "a calculated one from the Alexandria database"}, "ground_state": {"method": "r²SCAN", "program": "our DFT code", "energy_above_hull_meV_per_atom": 80, "magnetic_order": "antiferromagnetic"}, "run_times": {"this_property": ["Our DFT code, r²SCAN single point with Bader charges (10 atoms, 576 k-points, spin-polarised): 69 s on 16 vCPUs (AMD EPYC)."]}}